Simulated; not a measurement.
{"what": "Modifying a surface, as before an etch: added Br, on bare Cu(100)", "coverage": "1 Br atom in the cell, which is 1.0 per nm², or 1/16 for each (1×1) cell of the unreconstructed face", "series": "The coverage changes, through 1, 4, 8, 12 and 16 in the cell.", "method": "Plane-wave PAW DFT in our DFT code, with a smooth cutoff centred on 570 eV, a Γ-centred 3×3 mesh, a dipole correction, and Gaussian smearing of 0.2 eV, extrapolated to zero. Slabs and gases were relaxed in r²SCAN+rVV10. RPBE and rev-vdW-DF2 are single points on the r²SCAN+rVV10 structures and lattice, and of those only rev-vdW-DF2 has dispersion. The cell keeps the untreated lattice, so a modified layer can be strained. Energies have no zero-point, thermal or spin–orbit terms, and none is a barrier. Each slab's energy had a search for lower electronic states, spin-polarised ones included. Each gas is the lowest of a few shapes, in each functional's own lowest spin, which needn't be the measured ground state.", "starting_surface": "Cu₈₀, over 101.4 Å². The slab was cut from the bulk crystal, with 5 atomic layers. The lowest 2 are held at the bulk's places.", "search": "Basin hopping with short anneals, on the learned potentials PET-MAD-XS and PET-MAD-S (1.6), which have no spin, tried 6,607 structures, with the added atoms on the surface, in its bonds and beneath it. The lowest structures with other added elements were also tried here, first on a learned potential. The surface's own atoms could move, but none was added or lost. A structure didn't count if a molecule had come off, if two like added atoms had bonded, if one lay among the held atoms, or if it stood over 6 Å above the starting top. DFT calculated 4 of them and relaxed 2, with PET-MAD-S choosing the optimiser's steps. DFT ranked them without spin, apart from the few that had a search for lower states. The lowest in this cell needn't be the real surface's form, nor one that it can reach.", "known_errors": "This kind's check against measurements passed for structures, and missed for energies and levels. In r²SCAN+rVV10, 25 bond lengths of adatoms on metals, Si and Ge were off by a mean 1.3% (0.03 Å), and the commonest site was right in all 30 layers, though for I on Ni(100) the lowest structure was a rebuilt one, and not the measured overlayer. It overbound H, O, Cl and I on metals by a mean 12% of the bond to the free atom (0.41 eV in 14 cases, against a mark of 8%), and by 28% in the four with a halogen. On those 14, rev-vdW-DF2 erred by 12% and RPBE by 5%. They take the lowest calculated coverage, which can be below the measured one. In r²SCAN+rVV10, eight changes of a work function, ionisation energy or electron affinity were off by a mean 38% (0.51 eV, against a mark of 25%), and 11 of 12 measured signs were right. The largest error was 87% (2.6 eV), for O on diamond, where the search found a rebuilt layer that the real surface needn't have. Against nine measured enthalpies of reactions among main-group gases, the bare electronic energies were off by a mean 2% (0.16 eV) in r²SCAN+rVV10, 8% in RPBE, 5% in rev-vdW-DF2 and 2% in HSE06. Against four of tungsten's fluorides, which also lack spin–orbit coupling, r²SCAN+rVV10 overbound by a mean 7% (0.9 eV). Removal energies haven't been checked against measurements, and aren't etch rates. They can jump by several eV between coverages, with how well the hole heals. Of about 1,600 whose remaining atoms another calculation also reached, a fifth were over 10% lower with the rest in its lowest known form. RPBE's removal energies can be far below the others'. In one test each on Si, TiN and HfO₂, relaxing the slabs in RPBE at its own volume raised them by 1, 5 and 19% (up to 0.65 eV), which closed under a fifth of that difference. A second search, twice as hard and from another seed, ended over 0.05 eV a cell above or below the first in 3 of 78 plain overlayers, and in 33 of 76 rebuilt layers. Those 33 differed by a median 3% of the mean reaction energy (0.04 eV), and four by over 10%. On the same structures and one k-point, VASP differed from our DFT code by a mean 0.7% in both 173 reaction energies (0.01 eV) and 100 removal energies (0.03 eV).", "lowest_structure_in_r²SCAN+rVV10": "The added atoms lie on the surface, and break none of its back bonds.", "reaction_energies_eV (negative is downhill)": [{"reaction": "1/2 Br₂(g) → Br(surface)", "mean_from_the_starting_surface": {"r²SCAN+rVV10": -2.37, "RPBE": -1.52, "rev-vdW-DF2": -1.97}, "methods_on_its_sign": "they agree"}, {"reaction": "Br(g) → Br(surface)", "mean_from_the_starting_surface": {"r²SCAN+rVV10": -3.54, "RPBE": -2.63, "rev-vdW-DF2": -3.21}, "methods_on_its_sign": "they agree"}, {"reaction": "HBr(g) → Br(surface) + 1/2 H₂(g)", "mean_from_the_starting_surface": {"r²SCAN+rVV10": -1.85, "RPBE": -1.04, "rev-vdW-DF2": -1.53}, "methods_on_its_sign": "they agree"}], "taking_off_an_atom": {"about": "The energy to take one atom of the surface into the gas, alone or with ligands from within 5 Å. PET-MAD-S ranked up to 12 unlike atoms that have enough within that reach, mostly with only their own and the nearest others, and DFT relaxed what the easiest of those left behind. That had no further search, so each value is an upper bound on its reaction's energy in this cell. A lone atom was taken from a modified site. Bonds and moves are net changes, since a like atom can drop into the hole. Only these products were tried.", "from_this_surface": [{"leaves_as": "Cu(g)", "its_unpaired_electrons_in_r²SCAN+rVV10": 1, "energy_eV": {"r²SCAN+rVV10": 4.59, "RPBE": 3.29, "rev-vdW-DF2": 3.96}, "methods_on_the_sign": "they agree", "bonds_cut": {"Cu–Cu": 8, "Cu–Br": 1}, "atoms_tried": 1, "largest_move_of_the_rest_Å": 0.12}, {"leaves_as": "CuBr(g)", "its_unpaired_electrons_in_r²SCAN+rVV10": 0, "energy_eV": {"r²SCAN+rVV10": 4.69, "RPBE": 2.92, "rev-vdW-DF2": 3.93}, "methods_on_the_sign": "they agree", "bonds_cut": {"Cu–Cu": 8, "Cu–Br": 4}, "its_ligands": "It had none of its 1 ligand, and took 1 from other atoms.", "atoms_tried": 2, "largest_move_of_the_rest_Å": 0.09}], "from_the_starting_surface": [{"leaves_as": "Cu(g)", "its_unpaired_electrons_in_r²SCAN+rVV10": 1, "energy_eV": {"r²SCAN+rVV10": 4.73, "RPBE": 3.5, "rev-vdW-DF2": 4.13}, "methods_on_the_sign": "they agree", "bonds_cut": {"Cu–Cu": 8}, "atoms_tried": 1, "largest_move_of_the_rest_Å": 0.03}]}, "the_modified_layer": {"about": "All in r²SCAN+rVV10, as means over each group. For the surface's own atoms, two numbers are the values before and after the modification. Bonds are judged by distance. A back bond joins two of the starting surface's atoms, other than H and terminal groups, and counts as broken once it's 25% longer or another atom has gone into it. ICOHP (more negative for a stronger covalent bond, and not a bond energy) and the bond order ICOBI come from our DFT code's own, still provisional projection, and compare only between bonds of the same elements. Bader's charges are left out where their basins are in doubt. Löwdin's depend on the projection, and show only trends.", "added_atoms": [{"atoms": "1 Br, bonded to 4 Cu", "height_over_those_Å": 1.82, "Bader_charge_e": -0.48, "Löwdin_charge_e": -0.44, "Br–Cu": {"length_Å": 2.575, "ICOHP_eV": -0.9, "ICOBI": 0.13}}], "lowest_and_highest_added_atom_over_the_starting_top_Å": [1.87, 1.87], "mean_distance_to_the_nearest_like_added_atom_Å": {"Br": 10.07}, "the_surface's_atoms": [{"atoms": "4 Cu, bonded to 1 Br of the added atoms", "rise_Å": 0.05, "Bader_charge_e": [-0.02, 0.1], "change_of_Löwdin_charge_e": 0.11, "back_bonds_an_atom": {"before": 8.0, "kept": 8.0}, "kept_back_bonds": {"to": "Cu", "length_Å": [2.499, 2.525], "ICOHP_eV": [-0.91, -0.85], "ICOBI": [0.129, 0.12]}}], "broken_back_bonds_in_the_cell": 0}, "levels_eV": {"work_function_before_and_after": {"r²SCAN+rVV10": [4.59, 4.64], "RPBE": [4.34, 4.4], "rev-vdW-DF2": [4.76, 4.79]}, "its_change": {"r²SCAN+rVV10": 0.05, "RPBE": 0.05, "rev-vdW-DF2": 0.04}}, "other_structures": {"others_that_r²SCAN+rVV10_relaxed_to_within_0.01_to_0.2_eV_a_cell": 0, "some_with_other_sites_or_bonds (which needn't be the next lowest)": [{"r²SCAN+rVV10_energy_above_this_one_eV_a_cell": 0.65, "added_atoms": "1 Br bonded to 4 Cu. Broken bonds of the surface's own: 8. New ones: 7."}]}, "structure": {"about": "Relaxed in r²SCAN+rVV10, in Cartesian Å, and without its 32 deepest atoms.", "cell": [[10.07, 0.0, 0.0], [0.0, 10.07, 0.0], [0.0, 0.0, 27.0]], "added": ["Br 10.07 5.03 10.96"], "others": ["Cu 8.78 3.75 9.14", "Cu 1.29 3.75 9.14", "Cu 8.78 6.32 9.14", "Cu 1.29 6.32 9.14", "Cu 3.77 1.26 9.08", "Cu 6.30 8.81 9.08", "Cu 6.30 1.26 9.08", "Cu 3.77 8.81 9.08", "Cu 1.26 8.83 9.07", "Cu 6.28 6.29 9.07", "Cu 6.28 3.78 9.07", "Cu 8.81 8.83 9.07", "Cu 3.79 6.29 9.07", "Cu 3.79 3.78 9.07", "Cu 8.81 1.24 9.07", "Cu 1.26 1.24 9.07", "Cu 7.57 2.53 7.37", "Cu 2.50 2.53 7.37", "Cu 7.57 7.54 7.37", "Cu 2.50 7.54 7.37", "Cu 0.00 2.53 7.36", "Cu 7.57 5.03 7.36", "Cu 2.50 5.03 7.36", "Cu 0.00 7.54 7.36", "Cu 5.04 10.07 7.35", "Cu 5.04 2.51 7.34", "Cu 2.52 10.07 7.34", "Cu 5.04 7.56 7.34", "Cu 7.55 10.07 7.34", "Cu 0.00 5.03 7.34", "Cu 5.04 5.03 7.34", "Cu 0.00 10.07 7.34", "Cu 3.77 1.26 5.57", "Cu 6.30 1.26 5.57", "Cu 3.77 8.81 5.57", "Cu 6.30 8.81 5.57", "Cu 1.26 1.26 5.56", "Cu 3.77 3.78 5.56", "Cu 3.77 6.29 5.56", "Cu 6.30 3.78 5.56", "Cu 6.30 6.29 5.56", "Cu 8.81 8.81 5.56", "Cu 8.81 1.26 5.56", "Cu 1.26 8.81 5.56", "Cu 8.81 3.78 5.56", "Cu 8.81 6.29 5.56", "Cu 1.26 3.78 5.56", "Cu 1.26 6.29 5.56"]}, "run_times": ["r²SCAN+rVV10 relaxation of the starting surface in our DFT code, with other functionals' single points (80 atoms): 1,246 s on 16 vCPUs (AMD EPYC).", "r²SCAN+rVV10 relaxations of a gas in our DFT code, with other functionals' single points, 6 runs (1 to 2 atoms): 29 to 625 s each on 8 vCPUs (AMD EPYC, Intel Xeon).", "relaxations with the treatment undone, on the learned potential PET-MAD-S (1.6): 137 s on 32 vCPUs (Intel Xeon).", "r²SCAN+rVV10 relaxations of the surfaces that products leave behind, in our DFT code, with other functionals' single points, 2 runs (79 to 80 atoms): 640 to 3,501 s each on 32 vCPUs (AMD EPYC, AMD EPYC 9755).", "basin hopping on the learned potentials PET-MAD-XS and PET-MAD-S (1.6), 2 runs (81 atoms): 499 to 506 s each on 16 vCPUs (AMD EPYC).", "r²SCAN+rVV10 relaxations of a coverage's candidates in our DFT code, with other functionals' single points (81 atoms): 2,148 s on 32 vCPUs (Intel Xeon).", "relaxations with a learned potential, and not DFT (81 atoms): 1 s on one shared H100."]}